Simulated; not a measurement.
{"formula": "Zr6TaZn5", "space_group": "Immm", "property": "electric field gradients and quadrupole couplings", "method": {"name": "r²SCAN", "program": "dft", "known_error": "In our tests on 74 crystals, 83 quadrupole couplings of various elements lay typically 10% from the measured ones, and within 25% four times in five, though small ones can be far off."}, "notes": ["The gradients are for atoms at rest. Vzz is the tensor's principal value of largest size. A coupling is the size of eQVzz/h, for the isotope's tabulated quadrupole moment Q (Stone, IAEA, INDC(NDS)-0833, 2021). A site's number counts its element's sites in the structure's order.", "Spin–orbit coupling is left out, which can move the gradients at and beside Ta. In our tests it moved some heavy elements' by next to nothing, and Bi's in Bi₂Se₃ by over half."], "caution": "Some of these results are doubtful; see the notes after them.", "structure": {"cell": {"a": 4.752, "b": 6.657, "c": 14.248}, "sites": [["Zr", "4g", 0, 0.2524, 0], ["Zr", "8l", 0, 0.2497, 0.3329], ["Ta", "2b", 0, 0.5, 0.5], ["Zn", "2c", 0.5, 0.5, 0], ["Zn", "4i", 0, 0, 0.162], ["Zn", "4j", 0.5, 0, 0.3324]], "relaxed_in": "r²SCAN", "starting_structure": "a calculated one from the Alexandria database"}, "values": {"sites": {"Zr1": {"Vzz_1e21_V_per_m2": -2.88, "asymmetry": 0.72, "isotope": "91Zr", "quadrupole_coupling_size_MHz": 12.3, "highest_NQR_line_MHz": 3.39}, "Zr2": {"Vzz_1e21_V_per_m2": -2.74, "asymmetry": 0.16, "isotope": "91Zr", "quadrupole_coupling_size_MHz": 11.6, "highest_NQR_line_MHz": 3.48}, "Ta": {"Vzz_1e21_V_per_m2": 3.57, "asymmetry": 0.49, "isotope": "181Ta", "quadrupole_coupling_size_MHz": 273, "highest_NQR_line_MHz": 57.1}, "Zn1": {"Vzz_1e21_V_per_m2": 1.35, "asymmetry": 0.79, "Vzz_axis": "along a", "isotope": "67Zn", "quadrupole_coupling_size_MHz": 3.99, "highest_NQR_line_MHz": 1.09}, "Zn2": {"Vzz_1e21_V_per_m2": 1.05, "asymmetry": 0.53, "Vzz_axis": "along b", "isotope": "67Zn", "quadrupole_coupling_size_MHz": 3.09, "highest_NQR_line_MHz": 0.882}, "Zn3": {"Vzz_1e21_V_per_m2": 0.39, "asymmetry": 0.46, "Vzz_axis": "along a", "isotope": "67Zn", "quadrupole_coupling_size_MHz": 1.15, "highest_NQR_line_MHz": 0.333}}}, "ground_state": {"method": "r²SCAN", "program": "dft", "energy_above_hull_meV_per_atom": 48, "magnetic_order": "none"}, "notes_on_the_results": {"notes": ["At Zr1, Zr2 and Ta, a coarser mesh of k-points may change the gradient by up to a quarter, or by 0.04 × 10²¹ V/m² where it is small."]}, "run_times": {"this_property": ["r²SCAN single point with electric field gradients, 2 runs (12 atoms): 11 s (432 k-points) and 18 s (960 k-points) on 16 vCPUs (AMD EPYC)."]}}